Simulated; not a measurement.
{"material": "amorphous SiO₂", "defect": "interstitial Ti", "method": "These results are calculated by density functional theory, in the hybrid HSE06 unless a key names another functional. The film is modelled by 6 periodic cells, with no surface, which were chosen from 12 for a low energy, a wide gap and few dangling bonds. First the learned potential PET-MAD-S 1.6 quenched them from the melt at about 80 K/ps, with springs to keep hot anions from pairing. r²SCAN then aged each by keeping whichever of over 100 local disturbances lowered it, and r²SCAN+rVV10 relaxed it to zero stress. Plain r²SCAN then relaxed its atoms once more. Each site is a random hollow of a cell. The film only relaxes about the defect, and isn't melted or annealed with it, so an impurity that was there during growth may be bonded otherwise. The search can move the defect by a bond or more, and to another place at each charge. Our plane-wave PAW DFT code relaxed each charge at fixed volume and spin, first in r²SCAN (500 eV) from distorted starts and from the neighbouring charges' structures, and then in HSE06 (450 eV) from the best of those, at the k-point (¼, ¼, ¼), with Γ too for the band edges. Spin–orbit coupling and zero-point motion are left out. Charged cells have Kumagai and Oba's correction, and vertical levels that of Gake et al., both in our own code, with the film's dielectric constants from perturbation theory in r²SCAN, at Γ in one to three of its cells.", "known_error": "In our tests, mostly on vacancies, H and main-group guests in oxides and nitrides, a site's thermodynamic level in HSE06 moved by 0.05 eV in VASP at the same structures (root mean square), by 0.2 in a cell four times as large, and by 0.2 with 60% more starts, which moved a mean of six sites by 0.1. Most hardly moved, and a few by 1 eV or more. Those starts moved HSE06's vertical levels by 0.4 eV, and formation energies in both HSE06 and r²SCAN by 0.2, apart from two sites in Si₃N₄. Where we compared them, HSE06's gaps of such cells lay from about 1.5 eV under measured ones (SiO₂ and AlN) to about 1 over (Nb₂O₅), so whether a level near an edge is in a real film's gap isn't settled.", "check_against_measurements": "In HSE06, eleven vertical levels in amorphous oxides were 0.9 eV from measured absorption, photoemission and detrapping energies (root mean square), which misses our bar of 0.6, though an absorption also has the attraction that these leave out. The error in a change was 1.2 eV, against 2.1 for predicting none. HSE06's thermodynamic levels in two silicate glasses failed against redox potentials in melts: under 80% of pairs were in order, and changes were worse than predicting none. A melt compensates each charge and these cells don't, and the errors follow the defect's charge, by about 1 eV for each unit.", "warnings": ["Some of these results are doubtful; see the notes after them."], "definitions": "A level is the Fermi level at which two relaxed charges are equal in energy, whatever barrier lies between them. A vertical level keeps the atoms of its first charge, and has no attraction between electron and hole. Each method's edges are its own highest filled and lowest empty levels of the same cell with nothing added. They can be tail states, and they and the film's own traps can lie on the miscoordinated atoms that a fast quench leaves. U is the level at which a charge gains an electron less that at which it loses one. It is given only at sites where every carrier is on or beside the defect, and the spin on the Ti changes in both steps with no bond between anions made or broken, so its mean needn't be the difference of the mean levels. A carrier counts as spread if under about half of it lies in a sphere of 15 atoms' volume. So small a cell can't hold a shallow, hydrogen-like state. A state with no unpaired electron is spin-restricted. Each method has its own state of each charge, which is the lowest that it found, except that one with a spread carrier has to be 0.7 eV lower to count, and one with a carrier trapped elsewhere 0.5 eV. Charges that weren't tried can be lower, as the film itself can trap further carriers. A bond is any contact within 0.45 Å of the covalent radii's sum that no third atom bridges at over 80°. Formation energies have the Fermi level at the method's own valence edge, and exchange atoms with ω-Ti. They leave out what the glass itself gained, where undoing the defect shows a gain. If the Ti held all the change, its formal valence would be the charge. An atom's spin or share is that in its Voronoi cell.", "charges_tried": ["+2", "+1", "0"], "charges_left_out_as_too_large_for_the_cell": ["+4", "+3"], "site": "6 of 6", "place_angstrom": [6.49, 5.7, 9.95], "the_host_cells_atoms_by_number_of_bonds_in_r2scan": {"O": {"2": 72}, "Si": {"4": 36}}, "structure_before_relaxing_made_from_the_r2scan_host": {"lattice_angstrom": [[11.895, -0.315, -0.535], [-0.315, 11.763, -0.245], [-0.535, -0.245, 11.568]], "positions_angstrom": {"O1": [7.01, 2.31, 7.44], "O2": [3.79, 7.68, 5.48], "O3": [6.27, 6.72, 5.61], "O4": [5.13, 6.77, 0.76], "O5": [3.93, 9.84, 2.13], "O6": [6.2, 2.15, 0.77], "O7": [4.77, 0.91, 2.58], "O8": [8.99, 0.63, 6.83], "O9": [10.83, 5.07, 5.82], "O10": [11.4, 1.51, 8.77], "O11": [4.18, 3.23, 3.4], "O12": [0.66, 2.2, 5.0], "O13": [10.05, 10.08, 6.47], "O14": [0.04, 6.63, 8.41], "O15": [2.13, 10.5, 0.28], "O16": [8.41, 5.44, 6.81], "O17": [2.08, 1.24, 6.97], "O18": [3.14, 10.77, 6.29], "O19": [2.69, 3.73, 0.5], "O20": [10.22, 3.77, 8.01], "O21": [8.09, 3.7, -0.16], "O22": [11.34, 9.87, 0.41], "O23": [8.19, 1.07, -0.55], "O24": [7.39, 6.51, 1.95], "O25": [7.14, 1.1, 5.07], "O26": [2.71, 5.65, 10.67], "O27": [1.07, 5.8, 0.58], "O28": [11.13, 7.71, 5.82], "O29": [10.66, 0.18, 4.89], "O30": [2.34, 1.82, 2.39], "O31": [4.39, 5.68, 4.0], "O32": [10.57, 6.44, 10.13], "O33": [2.72, 7.92, 7.86], "O34": [10.15, 0.17, 10.63], "O35": [3.76, 1.35, 0.21], "O36": [8.92, 3.07, 5.81], "O37": [5.31, 3.92, 5.64], "O38": [3.78, 5.61, 7.1], "O39": [8.96, 4.37, 2.26], "O40": [5.44, 11.28, 0.52], "O41": [9.53, -0.34, 1.28], "O42": [0.64, 4.11, 9.96], "O43": [2.88, 8.02, 0.55], "O44": [6.59, 4.36, 3.34], "O45": [10.07, 8.13, 8.19], "O46": [5.7, 10.63, 5.77], "O47": [10.46, 4.79, 0.2], "O48": [4.04, 7.93, 10.1], "O49": [5.84, 2.22, 9.77], "O50": [2.49, 10.02, 9.41], "O51": [0.55, 3.34, 7.46], "O52": [8.44, 6.0, 4.28], "O53": [2.68, 3.6, 5.96], "O54": [6.37, 9.0, 1.28], "O55": [4.45, 3.1, 7.88], "O56": [3.46, 1.0, 4.77], "O57": [0.42, 8.62, 10.13], "O58": [10.0, 2.28, 0.91], "O59": [5.52, 7.82, 3.32], "O60": [1.1, 1.72, 0.12], "O61": [11.25, 7.17, 1.14], "O62": [8.12, 10.59, 4.76], "O63": [6.15, 10.86, 3.13], "O64": [8.51, 7.96, 6.07], "O65": [1.36, 9.08, 2.39], "O66": [5.13, 0.51, 7.88], "O67": [4.7, 9.65, 8.07], "O68": [0.16, 11.23, 9.79], "O69": [-0.16, 0.5, 3.05], "O70": [0.94, 11.39, 4.85], "O71": [10.65, 9.41, 2.6], "O72": [1.41, 6.48, 6.14], "Si73": [6.69, 2.12, 11.11], "Si74": [2.58, 0.16, 5.86], "Si75": [11.22, 7.31, 8.96], "Si76": [-0.22, 8.99, 2.05], "Si77": [2.59, 9.38, 1.37], "Si78": [11.45, 6.03, 0.0], "Si79": [4.05, 4.07, 6.67], "Si80": [5.48, 10.26, 1.8], "Si81": [9.93, 8.48, 6.62], "Si82": [5.12, 0.99, 1.01], "Si83": [1.14, 10.05, 10.3], "Si84": [6.65, 11.24, 4.6], "Si85": [9.39, 3.79, 0.82], "Si86": [8.01, 1.81, 6.27], "Si87": [10.57, 10.74, 1.59], "Si88": [7.88, 6.53, 5.71], "Si89": [9.61, 0.86, 0.18], "Si90": [4.62, 10.83, 6.95], "Si91": [1.51, 4.69, 11.2], "Si92": [9.32, 11.23, 5.64], "Si93": [5.01, 7.03, 4.63], "Si94": [6.11, 7.49, 1.82], "Si95": [2.91, 6.91, 6.63], "Si96": [7.85, 5.31, 2.94], "Si97": [2.47, 2.16, 0.8], "Si98": [-0.25, 3.35, 8.85], "Si99": [0.13, 0.71, 4.62], "Si100": [1.46, 2.62, 6.36], "Si101": [9.59, 4.33, 6.61], "Si102": [5.17, 4.27, 4.07], "Si103": [5.61, 2.02, 8.21], "Si104": [-0.3, 0.79, 10.53], "Si105": [3.52, 8.88, 8.88], "Si106": [3.64, 1.73, 3.36], "Si107": [3.45, 6.96, 11.27], "Si108": [-0.07, 6.61, 6.78], "Ti109": [6.49, 5.7, 9.95]}}, "gap_in_hse06_ev": 7.48, "gap_in_r2scan_ev": 6.37, "levels": [{"charges": "+2/+1", "above_valence_edge_in_hse06_ev": 4.14, "below_conduction_edge_in_hse06_ev": 3.34, "above_valence_edge_in_r2scan_ev": 3.12}, {"charges": "+1/0", "above_valence_edge_in_hse06_ev": 5.3, "below_conduction_edge_in_hse06_ev": 2.18, "above_valence_edge_in_r2scan_ev": 4.48}], "vertical_levels": [{"from_charge": "+2", "to_charge": "+1", "above_valence_edge_in_hse06_ev": 5.26, "below_conduction_edge_in_hse06_ev": 2.22}, {"from_charge": "+1", "to_charge": "+2", "above_valence_edge_in_hse06_ev": 2.95, "below_conduction_edge_in_hse06_ev": 4.53}, {"from_charge": "0", "to_charge": "+1", "above_valence_edge_in_hse06_ev": 3.4, "below_conduction_edge_in_hse06_ev": 4.08}], "u_by_charge_in_hse06_ev": {"+1": 1.16}, "states_in_hse06": [{"charge": "+2", "unpaired_electrons": 2, "carriers": "on or beside the defect", "lowest_of_the_charges_tried_at_fermi_levels": "below 4.14 eV", "formation_energy_in_r2scan_ev": -4.38, "correction_included_in_hse06_ev": 2.1, "bonds_of_the_added_Ti": "O at 2.26, O at 2.29, O at 2.31, O at 2.33, O at 2.37 Å", "atoms_with_most_spin": [{"atom": "Ti109", "spin": 1.83}], "other_minima": [{"uncorrected_energy_over_this_in_hse06_ev": 0.11, "unpaired_electrons": 2}], "unpaired_electrons_tried_in_either_method": [0, 2], "starts": {"HSE06": 2, "r²SCAN": 16}, "largest_force_ev_per_angstrom": 0.012, "relaxed_positions_of_atoms_that_moved_over_0.15_angstrom": {"O4": [5.15, 6.57, 0.78], "O6": [5.99, 2.26, 0.63], "O11": [4.29, 3.31, 3.12], "O18": [3.25, 10.84, 6.2], "O19": [2.91, 3.75, 0.44], "O21": [8.0, 3.7, -0.03], "O29": [10.8, 0.08, 4.97], "O43": [2.98, 7.98, 0.66], "O44": [6.42, 4.55, 3.03], "O54": [6.23, 8.96, 1.2], "O56": [3.53, 1.17, 4.74], "O60": [1.05, 1.91, 0.08], "O70": [1.09, 11.42, 4.71], "Ti109": [4.51, 3.99, 12.74]}}, {"charge": "+1", "unpaired_electrons": 3, "carriers": "on or beside the defect", "lowest_of_the_charges_tried_at_fermi_levels": "above 4.14 eV and below 5.30 eV", "formation_energy_in_r2scan_ev": -1.26, "correction_included_in_hse06_ev": 0.59, "bonds_of_the_added_Ti": "O at 2.23, O at 2.27, O at 2.38, O at 2.52 Å", "atoms_with_most_spin": [{"atom": "Ti109", "spin": 2.57}], "unpaired_electrons_tried_in_either_method": [1, 3], "starts": {"HSE06": 2, "r²SCAN": 21}, "largest_force_ev_per_angstrom": 0.029, "relaxed_positions_of_atoms_that_moved_over_0.15_angstrom": {"O19": [2.87, 3.72, 0.27], "O55": [4.51, 3.23, 8.0], "Ti109": [4.09, 3.91, 10.09]}}, {"charge": "0", "unpaired_electrons": 2, "carriers": "on or beside the defect", "lowest_of_the_charges_tried_at_fermi_levels": "above 5.30 eV", "formation_energy_in_r2scan_ev": 3.22, "bonds_of_the_added_Ti": "O at 1.84, O at 2.28, Si at 2.65 Å", "atoms_with_most_spin": [{"atom": "Ti109", "spin": 1.85}], "unpaired_electrons_tried_in_either_method": [0, 2, 4], "starts": {"HSE06": 1, "r²SCAN": 25}, "largest_force_ev_per_angstrom": 0.012, "relaxed_positions_of_atoms_that_moved_over_0.15_angstrom": {"O1": [7.05, 2.44, 7.33], "O4": [5.35, 7.02, 0.79], "O5": [3.98, 9.82, 1.97], "O6": [6.13, 2.32, 0.64], "O7": [4.88, 1.17, 2.62], "O10": [11.28, 1.23, 8.68], "O11": [3.89, 3.37, 3.31], "O13": [9.84, 10.02, 6.59], "O15": [2.15, 10.4, 0.13], "O19": [2.04, 3.5, 0.87], "O20": [10.06, 3.56, 7.9], "O24": [7.52, 6.62, 2.03], "O26": [3.71, 6.0, 10.16], "O27": [1.2, 5.82, 0.33], "O29": [10.8, 0.03, 5.05], "O30": [2.29, 1.47, 2.48], "O32": [10.46, 6.32, 10.15], "O33": [2.98, 7.94, 7.97], "O34": [9.99, 0.08, 10.58], "O36": [8.94, 3.09, 5.63], "O37": [5.15, 3.88, 5.49], "O40": [5.48, 11.45, 0.57], "O42": [0.08, 3.79, 10.22], "O43": [3.01, 7.94, 0.41], "O44": [6.41, 4.44, 3.18], "O46": [5.82, 10.74, 5.83], "O47": [10.62, 4.71, 0.38], "O48": [4.25, 8.51, 10.27], "O49": [5.85, 2.43, 9.7], "O50": [2.34, 10.06, 9.23], "O51": [0.51, 3.24, 7.6], "O52": [8.37, 5.82, 4.32], "O53": [2.55, 3.63, 6.04], "O54": [6.57, 9.18, 1.41], "O55": [4.49, 3.29, 7.88], "O56": [3.55, 1.13, 4.83], "O57": [0.38, 8.46, 10.13], "O59": [5.65, 7.9, 3.4], "O60": [1.05, 1.27, 0.1], "O63": [6.0, 10.95, 3.19], "O65": [1.45, 9.03, 2.27], "O66": [5.12, 0.71, 7.8], "O67": [4.75, 9.91, 8.12], "O68": [-0.08, 10.96, 9.69], "O70": [1.06, 11.42, 4.75], "O72": [1.44, 6.64, 6.24], "Si75": [11.15, 7.18, 8.99], "Si77": [2.66, 9.29, 1.21], "Si82": [5.11, 1.14, 1.03], "Si83": [1.05, 9.93, 10.2], "Si90": [4.68, 10.98, 6.93], "Si91": [1.39, 4.28, 11.14], "Si94": [6.29, 7.66, 1.91], "Si97": [2.25, 1.92, 0.92], "Si98": [-0.46, 3.12, 8.89], "Si102": [4.99, 4.34, 3.93], "Si103": [5.68, 2.16, 8.12], "Si104": [-0.44, 0.55, 10.47], "Si105": [3.6, 9.09, 8.92], "Si107": [3.8, 7.21, 11.17], "Ti109": [3.69, 4.19, 9.82]}}], "notes_on_the_results": {"warnings": ["HSE06 often shares a hole between two O in silica, as at five of our six sites of Al there, where spin resonance finds it on one."]}}